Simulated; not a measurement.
{"formula": "Ba3PtGa2", "space_group": "C2/c", "property": "relaxed structure and formation energy", "method": {"name": "r²SCAN", "program": "our DFT code", "known_error": "On alloys and other crystals with few anions or none in our tests, it missed measured formation enthalpies by 0.05 eV per atom and volumes by 1.5% on average. Its competing phases and elements may have used any of our builds. Put on one zero, their energies agreed within 0.13 meV per atom in nine of ten, but about one magnetic run in fifty ended in another state."}, "notes": ["A learned potential took the relaxation's first steps, and DFT finished it. No distortion of lower symmetry was looked for, except any that an order of spins or orbitals brings, so the crystal may be unstable against one.", "The values with spin–orbit coupling rest on a further run, with no atom moved. All the others leave it out. In our tests on six compounds, our DFT code and VASP differed by 0.01 eV per atom on average in the coupling's effect on the formation energy.", "The hull is built from a list of measured and predicted phases of these elements, in the same method. Most of those were relaxed by a learned potential and then loosely by DFT, which in a few left the potential's cell as it was.", "In our tests the cohesive energies of 22 transition metals missed by 0.4 eV per atom on average, and a compound carries its elements' errors in proportion.", "The states at the Fermi level are averaged over about 0.1 eV.", "A label such as Ba1 counts that element's sites, in the structure's order.", "The formation energy is relative to bcc Ba, fcc Pt and α-Ga.", "Our list of phases has no other structure of this formula, so none was compared."], "values": {"formation_energy_eV_per_atom": -0.626, "energy_above_hull_meV_per_atom": 29, "cohesive_energy_eV_per_atom": 3.54, "band_gap_eV": 0.0, "states_at_fermi_level_per_eV_per_atom": 0.44, "unenhanced_sommerfeld_coefficient_mJ_per_K2_per_mol_of_atoms": 1.04, "density_g_per_cm3": 6.21, "volume_Å3_per_atom": 33.29, "magnetic_order": "none", "formation_energy_with_spin_orbit_eV_per_atom": -0.614, "band_gap_with_spin_orbit_eV": 0.0, "states_at_fermi_level_with_spin_orbit_per_eV_per_atom": 0.45, "dimensions_of_bonding": 3, "is_polar": false, "nearest_neighbours_Å": {"Ga–Ga": 2.5, "Pt–Ga": 2.53, "Ba–Pt": 3.18}, "neighbours": {"Ba1": "3 Pt (1 at 3.24 and 2 at 3.73 Å), 4 Ga (2 at 3.39 and 2 at 3.71 Å) and 6 Ba (2 at 4.00, 2 at 4.13 and 2 at 4.15 Å)", "Ba2": "2 Pt at 3.18 and 3.69 Å, 5 Ga at 3.37 to 3.81 Å and 6 Ba at 3.88 to 4.24 Å", "Pt": "2 Ga at 2.53 Å (137° apart) and 7 Ba (3 at 3.18 to 3.24 and 4 at 3.69 to 3.73 Å)", "Ga": "1 Ga at 2.50 Å, 1 Pt at 2.53 Å (Ga–Ga–Pt 138°) and 7 Ba at 3.37 to 3.81 Å"}, "lowest_mixture_of_other_formulas": [{"formula": "Ba5Ga6", "space_group": "P6_3/mcm", "share_of_atoms": 0.5, "formation_energy_eV_per_atom": -0.515, "structure_is_from": "the Materials Project"}, {"formula": "Ba2Pt", "space_group": "R-3m", "share_of_atoms": 0.318, "formation_energy_eV_per_atom": -0.723, "structure_is_from": "Alexandria"}, {"formula": "BaPtGa", "space_group": "P2_13", "share_of_atoms": 0.182, "formation_energy_eV_per_atom": -0.92, "structure_is_from": "OQMD"}], "energy_above_that_mixture_meV_per_atom": 29}, "structure": {"cell": {"a": 10.643, "b": 11.067, "c": 6.997, "beta": 104.19}, "sites": [["Ba", "4e", 0, 0.0877, 0.25], ["Ba", "8f", 0.1602, 0.392, 0.0609], ["Pt", "4e", 0, 0.7948, 0.25], ["Ga", "8f", 0.167, 0.289, 0.5832]], "relaxed_in": "r²SCAN", "before_relaxation": {"source": "a calculated one from the Alexandria database", "space_group": "C2/c", "cell": {"a": 10.676, "b": 11.334, "c": 6.984, "beta": 104.53}, "sites": [["Ba", "4e", 0, 0.0905, 0.25], ["Ba", "8f", 0.1614, 0.3912, 0.0644], ["Pt", "4e", 0, 0.7977, 0.25], ["Ga", "8f", 0.1657, 0.2925, 0.5827]]}}, "notes_on_the_results": {"notes": ["The relaxed crystal is itself among the listed phases, one from Alexandria.", "No lower state came from starting with parallel or opposed spins."]}, "run_times": {"relaxation_and_ground_state": ["The learned potential PET-MAD, first guess at the structure, which DFT may not use (12 atoms): 16 s on 4 vCPUs (Intel Xeon).", "Our DFT code, r²SCAN single point, 7 runs: from 26 s (12 atoms, 80 k-points, spin-polarised, light settings) to 58 s (24 atoms, 40 k-points, spin-polarised, light settings) on 4 vCPUs, summing to 4.3 min.", "Our DFT code, r²SCAN single point, 3 runs (12 atoms, 80 k-points, spin-polarised, light settings): 6 to 13 s each on 16 vCPUs, summing to 26 s.", "Our DFT code, r²SCAN relaxation (12 atoms, 120 k-points, 5 steps): 40 s on 4 vCPUs (AMD EPYC 9R45).", "Our DFT code, r²SCAN single point with band energies (12 atoms, 120 k-points, bands at 189 k-points): 62 s on 4 vCPUs (AMD EPYC 9R45).", "Our DFT code, r²SCAN single point with density of states (12 atoms, 54 k-points, 432-point k-mesh for the density of states): 27 s on 4 vCPUs (AMD EPYC 9R45).", "Our DFT code, r²SCAN+SOC single point with density of states (12 atoms, 54 k-points, 432-point k-mesh for the density of states): 2.2 min on 16 vCPUs (Intel Xeon).", "Together these used 68 vCPU-minutes."]}}